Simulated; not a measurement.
{"formula": "CoIrSb6", "space_group": "C2/m", "property": "refractive index and optical absorption", "method": {"name": "r²SCAN with spin–orbit coupling, by independent particles, with the shift that would give HSE06's gap without the coupling, and without excitons, local fields or phonons", "program": "dft"}, "notes": ["Optical spectrum by independent particles, in the DFT code with r²SCAN and spin–orbit coupling, on the structure that r²SCAN relaxed, without excitons, local fields or phonons. Each transition is smeared by 0.1 eV, which limits how well an onset is placed.", "The remaining notes are on the crystal's structure and ground state.", "r²SCAN puts the magnetic metals Cr, Fe and Co too low in energy beside many of their compounds, so one that has been made can seem unstable, most of all where that element is among its competing phases.", "The ground state's two gaps alone don't show whether spin–orbit coupling has inverted the bands."], "caution": "Some of these results are doubtful; see the notes after them.", "structure": {"cell": {"a": 12.962, "b": 9.204, "c": 9.195, "beta": 134.78}, "sites": [["Co", "4e", 0.25, 0.25, 0], ["Ir", "4f", 0.25, 0.25, 0.5], ["Sb", "4i", 0.1526, 0, 0.3112], ["Sb", "4i", 0.1586, 0, 0.9919], ["Sb", "8j", 0.0064, 0.337, 0.6623], ["Sb", "8j", 0.163, 0.3442, 0.1572]], "relaxed_in": "r²SCAN", "starting_structure": "a calculated one from the Alexandria database"}, "values": {"refractive_index_at_589_nm": null, "onset_of_direct_absorption_at_1_per_μm_eV": null}, "ground_state": {"method": "r²SCAN", "program": "dft", "energy_above_hull_meV_per_atom": 7, "magnetic_order": "none"}, "notes_on_the_results": {"notes": ["Since the unshifted direct gap with the coupling is so narrow, none of the figures in these notes is given as a value.", "Every transition is moved up by 0.36 eV, which without the coupling would make the least direct gap 0.46 eV, as in HSE06. The coupling leaves r²SCAN's least direct gap as it is. It leaves r²SCAN's band gap as it is, so the band gap is taken as the 0.46 eV in HSE06.", "Averaged over polarisations, absorption reaches 1 per μm (10⁴ cm⁻¹) at 0.46 eV, which is at the band gap of 0.46 eV, and 10 per μm at 1.64 eV. At 589 nm (2.10 eV) it is 36 per μm.", "Some polarisation reaches 1 per μm at 0.46 eV, and at 0.95 eV all of them do, a spread of 0.49 eV. The first polarisation lies along a and the last at 4° from a, 3° apart. In between, the strongest absorption falls back to 0.25 per μm, at 0.76 eV.", "Up to 7 eV, the mean ε₂, smoothed by 0.1 eV, has peaks of 2.1 at 1.1 eV and 30 at 2.9 eV.", "With the ions held, the mean permittivity is 23.68 in the static limit, for a long-wave index of 4.87 and a birefringence of 0.894. At 589 nm the mean refractive index is 5.65 (5.44 at 5° from a, 5.75 along b and 5.75 nearly perpendicular to the ab plane), with a birefringence of 0.305. That photon's energy lies above the direct gap, so the index there is the real part of a complex one, and can change fast with the wavelength. The mean index doesn't rise from 656 nm to 486, where it is 5.74 and 5.24, so it has no Abbe number.", "Sunlight (AM1.5G) offers 66.8 mA/cm² above the band gap of 0.46 eV, of which a film 500 nm thick on a mirror, with no reflection at its front, absorbs 57.4. With only the radiative loss of a perfect absorber with that gap, the film's efficiency would be 10.9%.", "Without the coupling, by the same functional and shift, absorption would reach 1 per μm at 0.46 eV, which is at its band gap of 0.46 eV; the spread between polarisations would be 0.49 eV; at 589 nm the absorption would be 36 per μm and the index 5.77; the film's efficiency would be 11.0%.", "The shift exceeds the unshifted direct gap with the coupling, so the strength of the absorption near the edge is uncertain. With the coupling the unshifted direct gap is under 0.15 eV. In this sum one k-point at so narrow a gap stands for its whole cell of the mesh, or is missed, so the absorption near the edge and the permittivity can be out several times over.", "The remaining notes are on the crystal's structure and ground state.", "In r²SCAN, a gap as narrow as this crystal's is often half the real one, or less."], "on_the_method": {"known_error": "Our tests don't cover a spectrum that fails its checks."}}, "run_times": {"this_property": ["r²SCAN single point (16 atoms, 3×3×3 k-mesh): 12 s on 4 vCPUs (AMD EPYC).", "HSE06 single point with band energies, 2 runs (16 atoms, 45 k-points, bands at 5 k-points): 58 to 62 s each on 16 vCPUs (Intel Xeon).", "r²SCAN+SOC single point with band energies (16 atoms, 36 k-points, with a search for the band edges over many further k-points): 65 s on 16 vCPUs (Intel Xeon).", "r²SCAN+SOC ground state and band symmetries (16 atoms, 4×4×4 k-mesh): 5.0 min on 16 vCPUs (Intel Xeon).", "r²SCAN+SOC single point with independent-particle optics (16 atoms, 4×4×4 k-mesh, 8×8×8 k-mesh for the optics, 432 bands): 18 min on 16 vCPUs (Intel Xeon).", "r²SCAN single point with independent-particle optics, 2 runs (16 atoms, 216 bands): 60 s (4×4×4 k-mesh, 8×8×8 k-mesh for the optics) and 80 s (105 k-points, k·p interpolation between the k-points) on 16 vCPUs.", "Together these used 7.5 vCPU-hours."]}}